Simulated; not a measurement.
{"formula": "NaBi2NbO6", "space_group": "P2_1/c", "property": "electric field gradients and quadrupole couplings", "method": {"name": "r²SCAN", "program": "dft", "known_error": "In our tests on 74 crystals, 83 quadrupole couplings of various elements lay typically 10% from the measured ones, and within 25% four times in five, though small ones can be far off."}, "notes": ["The gradients are for atoms at rest. Vzz is the tensor's principal value of largest size. A coupling is the size of eQVzz/h, for the isotope's tabulated quadrupole moment Q (Stone, IAEA, INDC(NDS)-0833, 2021, and for Bi arXiv:2503.19488). A site's number counts its element's sites in the structure's order. The gradients are calculated with harder PAW data than usual, which can change the gradients at elements other than Bi by about a tenth.", "Spin–orbit coupling is left out, which can move the gradients at and beside Bi. In our tests it moved some heavy elements' by next to nothing, and Bi's in Bi₂Se₃ by over half.", "The remaining notes are on the crystal's structure and ground state.", "With spin–orbit coupling a gap in r²SCAN is usually too narrow, so it needn't be nearer the real one than the gap without."], "caution": "Some of these results are doubtful; see the notes after them.", "structure": {"cell": {"a": 5.6, "b": 6.078, "c": 9.68, "beta": 123.29}, "sites": [["Na", "2a", 0, 0, 0], ["Bi", "4e", 0.235, 0.0412, 0.7474], ["Nb", "2d", 0.5, 0, 0.5], ["O", "4e", 0.141, 0.154, 0.4436], ["O", "4e", 0.2921, 0.7136, 0.428], ["O", "4e", 0.4134, 0.0583, 0.2726]], "relaxed_in": "r²SCAN", "starting_structure": "a calculated one from the Alexandria database"}, "values": {"sites": {"Na": {"Vzz_1e21_V_per_m2": 0.61, "asymmetry": 0.73, "isotope": "23Na", "quadrupole_coupling_size_MHz": 1.55, "highest_NQR_line_MHz": 0.838}, "Bi": {"Vzz_1e21_V_per_m2": 19.9, "asymmetry": 0.36, "Vzz_axis": "at 81° to its shortest bond (to O)", "isotope": "209Bi", "quadrupole_coupling_size_MHz": 203, "highest_NQR_line_MHz": 33.5}, "Nb": {"Vzz_1e21_V_per_m2": 2.24, "asymmetry": 0.18, "isotope": "93Nb", "quadrupole_coupling_size_MHz": 17.3, "highest_NQR_line_MHz": 2.88}, "O1": {"Vzz_1e21_V_per_m2": 3.03, "asymmetry": 0.89, "isotope": "17O", "quadrupole_coupling_size_MHz": 1.88, "highest_NQR_line_MHz": 0.506}, "O2": {"Vzz_1e21_V_per_m2": 3.53, "asymmetry": 0.57, "isotope": "17O", "quadrupole_coupling_size_MHz": 2.19, "highest_NQR_line_MHz": 0.621}, "O3": {"Vzz_1e21_V_per_m2": 5.42, "asymmetry": 0.1, "isotope": "17O", "quadrupole_coupling_size_MHz": 3.35, "highest_NQR_line_MHz": 1.0}}}, "ground_state": {"method": "r²SCAN", "program": "dft", "energy_above_hull_meV_per_atom": 37, "magnetic_order": "none"}, "notes_on_the_results": {"notes": ["By Löwdin's projections, Bi's p orbital along the axis of Vzz holds 0.50 electrons, and the two across it 0.55 each on average. These counts move charge from anions to cations, so they compare only between sites with like neighbours, and to about 0.03 electron. In our tests an imbalance of under 0.2 electron followed the gradient poorly.", "Where the asymmetry is near 1, Vzz's sign and axis say little.", "The remaining notes are on the crystal's structure and ground state.", "Without spin–orbit coupling, a wide gap in r²SCAN of an oxide of Bi is typically within about 10% of the measured edge of absorption."]}, "run_times": {"this_property": ["r²SCAN single point with electric field gradients (20 atoms, 140 k-points, 800 eV cutoff): 27 s on 16 vCPUs (Intel Xeon).", "r²SCAN single point (20 atoms, 140 k-points): 24 s on 16 vCPUs (Intel Xeon).", "Together these used 14 vCPU-minutes."]}}